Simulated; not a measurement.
{"formula": "TiOs", "space_group": "Pm-3m", "property": "relaxed structure and ground state", "method": {"name": "vdW-DF3-opt2", "program": "VASP 6.6.1", "in_general": "The crystal is relaxed with density functional theory in VASP, a plane-wave PAW code, using vdW-DF3-opt2, a nonlocal van der Waals functional, with spin. DFT starts from a learned potential's guess (PET-MAD or PET-OMat) where that lies near the starting structure, and from the starting structure too where the guess goes far. A few collinear magnetic orders are tried wherever a moment survives, and the relaxation keeps the starting symmetry unless such an order lowers it. All this is at 0 K, for perfectly ordered crystals, without zero-point energy, spin–orbit coupling or a Hubbard U. VASP gives the energies, forces and stresses, and our own optimiser moves the atoms and the cell, with the stress corrected for the finite cutoff."}, "values": {"volume_Å3_per_atom": 14.54, "density_g_per_cm3": 13.59, "formation_energy_eV_per_atom": -0.72, "band_gap_eV": 0.0, "magnetic_order": "none"}, "structure": {"cell": {"a": 3.075}, "sites": [["Ti", "1a", 0, 0, 0], ["Os", "1b", 0.5, 0.5, 0.5]], "relaxed_in": "vdW-DF3-opt2", "starting_structure": "a measured one from the Crystallography Open Database", "before_relaxation": {"space_group": "Pm-3m", "cell": {"a": 3.08}, "sites": [["Ti", "1a", 0, 0, 0], ["Os", "1b", 0.5, 0.5, 0.5]]}}, "measured": ["Measured at an unlisted temperature: a = 3.080 Å (Russian Metallurgy, page 147, 1971; COD 1537945). The relaxed volume is 0.5% smaller."], "notes_on_the_results": {"notes": ["Relaxed TiOs: space group Pm-3m, 2 atoms in the primitive cell, 14.54 Å³ per atom, 13.59 g/cm³", "Neighbours: Ti has 8 Os at 2.66 Å and 6 Ti at 3.08 Å. Os has 8 Ti at 2.66 Å and 6 Os at 3.08 Å.", "Formation energy: −0.720 eV per atom, from ω-Ti (space group P6/mmm; vdW-DF3-opt2 puts this form 12 meV per atom lower than hcp Ti) and hcp Os (space group P6_3/mmc).", "Magnetism: no moments. No lower state came from starting with parallel spins.", "Band gap (vdW-DF3-opt2): none, so it is a metal. Its electrons could fill whole bands, but these overlap the next by at least 1.50 eV. The density of states at the Fermi level, averaged over about 0.1 eV, is 0.20 per eV per atom."]}, "run_times": {"this_calculation": ["VASP, vdW-DF3-opt2 single point, 3 runs (2 atoms, light settings): from 12 s (1,372 k-points) to 18 s (1,372 k-points, spin-polarised) on 16 vCPUs, summing to 47 s.", "The learned potential PET-OMat, finite-difference Hessian to precondition DFT's relaxation, 2 runs (2 atoms): 9 to 10 s each on 4 vCPUs (Intel Xeon).", "VASP, vdW-DF3-opt2 relaxation, 2 runs (2 atoms, 3 steps): 37 s (3,456 k-points) and 40 s (1,458 k-points) on 16 vCPUs.", "VASP, vdW-DF3-opt2 single point with band energies (2 atoms, 1,458 k-points, bands at 140 k-points): 28 s on 16 vCPUs (Intel Xeon).", "Together these used 42 vCPU-minutes."]}}